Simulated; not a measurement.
{"formula": "SrPtO3", "space_group": "P6_3mc", "property": "elastic stiffness", "method": {"name": "r²SCAN, from the stresses under strains of about 1% with the atoms relaxed, at 0 K", "program": "dft", "known_error": "In our tests of r²SCAN on semiconductors and insulators without moments, the bulk modulus was typically 6% from the measured one (167 crystals), and the shear modulus 4%, mostly too high (57)."}, "notes": ["The constants are the independent ones, in Voigt's notation, with x along a and y in the plane of a and b.", "The values leave out spin–orbit coupling.", "The remaining notes are on the crystal's structure and ground state.", "In our tests on compounds of Rh, Ir, Pd, Pt or Au with oxygen or a halogen, the gap in r²SCAN was typically 30 to 50% narrower than HSE06's, which may itself be too wide.", "With spin–orbit coupling a gap in r²SCAN is usually too narrow, so it needn't be nearer the real one than the gap without."], "structure": {"cell": {"a": 5.498, "c": 5.543}, "sites": [["Sr", "2b", "1/3", "2/3", 0], ["Pt", "2a", 0, 0, 0.0983], ["O", "6c", 0.1552, 0.8448, 0.346]], "relaxed_in": "r²SCAN", "starting_structure": "a calculated one from the Alexandria database"}, "values": {"bulk_modulus_GPa": null, "shear_modulus_GPa": null, "young_modulus_GPa": null, "poisson_ratio": null, "elastically_stable": null, "elastic_constants_GPa": {"C11": 108, "C12": 32.2, "C13": 29.2, "C33": 274, "C44": -0.5}, "density_g_per_cm3": 7.57}, "ground_state": {"method": "r²SCAN", "program": "dft", "energy_above_hull_meV_per_atom": 67, "magnetic_order": "none"}, "notes_on_the_results": {"notes": ["No moduli are given, since the strain ε₄ costs too little to tell whether the crystal is mechanically stable.", "The remaining notes are on the crystal's structure and ground state.", "The crystal lies 67 meV per atom above another structure of this formula, one built by analogy with a form of CaPtO₃, in space group Cmcm."]}, "run_times": {"this_property": ["r²SCAN relaxation in a fixed cell for the elastic constants, 3 runs (10 atoms, 162 k-points): from 15 s (1 step) to 23 s (4 steps) on 4 vCPUs (Intel Xeon), summing to 61 s.", "r²SCAN relaxation in a fixed cell for the elastic constants, 2 runs (10 atoms, 162 k-points, 5 steps): 10 to 25 s each on 16 vCPUs.", "Together these used 13 vCPU-minutes."]}}